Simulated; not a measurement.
{"step": "Al(C2H5)2Cl* → Al(C2H5)Cl* + C2H5*", "face": "Al₃Sc(111)", "about": "Part of a network of reactions for the thermal atomic layer deposition of Al3Sc on itself. The slab was cut from the crystal at rev-vdW-DF2's lattice (a = 4.094 Å), and is 7.3 Å thick, with its lowest 50% of atoms held and Al and Sc outermost. In rev-vdW-DF2 it had the lowest surface energy of 9 endings of 5 low-index faces that aren't polar, each in its smallest cell, at chemical potentials midway between those of the film's equilibria with its two neighbouring solids. In rev-vdW-DF2's tests of this slab with Cl, CO and an adatom, a finer k-mesh than the energies' moved an energy of adsorption by up to 0.03 eV (2.3%), a wider cell (where the site was the same) by 0.04 eV (2.8%), and more held layers by 0.11 eV (7.6%), where the percentages are of those energies' mean size.", "method": "Plane-wave PAW DFT in our DFT code. rev-vdW-DF2 made the structures and vibrations, from starts that learned potentials proposed, and r²SCAN+rVV10, optB88-vdW and RPBE are single points on those structures. optB88-vdW is close kin to rev-vdW-DF2, so their agreement shows little, and RPBE has no dispersion, so it binds large fragments too weakly. A star marks what is adsorbed. Each fragment is alone in its cell on a clean face, where a film that grows is crowded and rough. Energies are electronic, with no zero-point energy unless they say so. The slab is Al48Sc16, with its lowest 32 atoms held, in a cell of 1.16 nm² by 25 Å, with a dipole correction. Its k-mesh is 2×2 shifted for structures and 3×3 shifted for energies, which are extrapolated from a Gaussian smearing of 0.2 eV. Each energy had a search for lower electronic states. rev-vdW-DF2's also tested for a magnet, and the other methods have spin only where it found one. Wavenumbers are with the slab held still, so by the reduced mass the stretch of a bond to one of its atoms is too low, by up to about half where that atom is much the lighter. Reactants and products are each at their lowest found, and apart, from runs that aren't among those timed here. Free molecules and solids were relaxed in rev-vdW-DF2 too, in cells and meshes of their own, and each method has one cutoff for them and the slab. Atoms count as bonded within 1.22 times the sum of their covalent radii plus 0.1 Å, and hollows of different stacking aren't told apart.", "search": "The learned potential PET-MAD began 18 scans and 40 guesses with the bonds half made, and refined the lowest, which it also tried at 24 other places. Another learned potential climbed from 32 copies of the lowest tops. DFT tried 4 of the lowest paths, and a lower one may exist. Moves between sites and conformers are taken to be faster than the step. One calculator jumped between all these structures, which is the likely cause of any warning on its trajectory's energy.", "known_errors": ["Against 15 barriers of small molecules on Ru, Rh, Ir and NiAl, derived from measurements (three are those of functionals that match molecular beams, one of them RPBE), the mean absolute error was 0.41 eV (46% of the mean size) in rev-vdW-DF2, 0.50 (55%) in r²SCAN+rVV10, 0.35 (39%) in optB88-vdW and 0.16 (18%) in RPBE. On average rev-vdW-DF2 put the 7 from the gas 0.56 eV (77%) too low, the 5 splittings on the surface 0.29 eV (31%) too low and the 3 recombinations 0.28 eV (22%) too high. In rev-vdW-DF2, 29 differences between them of over 0.2 eV (0.87 on average) were 58% off, and 86% had the right sign. So rev-vdW-DF2 missed our pass mark (0.2 eV and 25%, with differences under 50% off and 85% right in sign). RPBE met it. Trends between faces are barely tested. No measured case had a halogen, a precursor or a large ligand, or was on Mo or a silicide.", "In all 26 whole reactions that were checked against tabulated enthalpies (of metal halides, carbonyls and RuO₄), all four methods put the way from the gaseous precursor to the film too far uphill, by a mean 1.6 to 1.9 eV a molecule (47% to 57% of the mean size). Their spread doesn't show this error, and how it's shared among the steps is unknown.", "A random 162 steps were searched again on PET-MAD alone, about three times as hard and from another seed. In rev-vdW-DF2 its top was over 0.1 eV lower (about 14% of a typical barrier) in 24, and that much higher in 11. Only 10 of the lower ones were converged saddles that lead to the products, and those were at most 0.5 eV lower.", "As a test of the program alone, VASP made r²SCAN+rVV10 single points on the same structures for 1099 steps of smaller fragments without spin. Its barriers differed from our DFT code's by a mean 0.004 eV (0.6% of their mean size), and by at most 0.03."], "outcome": "The top is a saddle that was converged on DFT's forces, with a negative curvature along its mode. DFT relaxations from its two sides gave the structures before and after it. Those could stop at 0.05 eV/Å, so either may be a shelf and no true minimum.", "top_above_the_reactants_eV": {"rev-vdW-DF2": 0.52, "r²SCAN+rVV10": 0.47, "optB88-vdW": 0.56, "RPBE": 0.61, "range": "0.14 eV, 26% of their mean size (0.09 eV without RPBE)"}, "top_above_the_free_molecule_eV": {"rev-vdW-DF2": -1.18, "r²SCAN+rVV10": -1.27, "optB88-vdW": -1.2, "RPBE": 0.09, "range": "1.36 eV, 145% of their mean size (0.09 eV without RPBE)", "signs": "differ, but only by RPBE's"}, "reaction_energy_eV": {"rev-vdW-DF2": -0.1, "r²SCAN+rVV10": -0.21, "optB88-vdW": -0.01, "RPBE": -0.09, "range": "0.20 eV, 195% of their mean size (0.20 eV without RPBE)", "signs": "too near zero to tell"}, "rates": {"about": "By transition-state theory, at kT/h over the highest in free energy of the top and the two sides, with no tunnelling, diffusion or count of equivalent paths. Where two fragments meet, a constant is per site, and is to be multiplied by both coverages. The adsorbate's atoms vibrate harmonically on a rigid slab, with imaginary modes and those under 50 cm⁻¹ raised to that, which understates the entropy of what is loosely bound.", "°C": [200, 300, 400], "forward": {"rev-vdW-DF2_zero_point_change_to_the_top_eV": -0.01, "rev-vdW-DF2_prefactor_over_the_top_at_300_°C_per_s": "1.7e+12", "log10_rate_constant_per_s": {"rev-vdW-DF2": [6.8, 7.7, 8.4], "r²SCAN+rVV10": [7.3, 8.1, 8.8], "optB88-vdW": [6.3, 7.3, 8.1], "RPBE": [5.8, 7.0, 7.8], "range": [1.5, 1.1, 1.0], "range_without_RPBE": [1.0, 0.8, 0.7]}}, "backward": {"rev-vdW-DF2_zero_point_change_to_the_top_eV": -0.02, "rev-vdW-DF2_prefactor_over_the_top_at_300_°C_per_s": "4.3e+12", "log10_rate_constant_per_s": {"rev-vdW-DF2": [6.2, 7.4, 8.2], "r²SCAN+rVV10": [5.5, 6.8, 7.7], "optB88-vdW": [6.7, 7.8, 8.5], "RPBE": [5.4, 6.7, 7.6], "range": [1.3, 1.1, 0.9], "range_without_RPBE": [1.2, 1.0, 0.8]}}, "from_the_gas": {"about": "Of an ideal gas that is trapped at every collision, and then either leaves or takes this step, on 15 sites a nm².", "collisions_per_site_and_s_at_10_Pa": [7400.0, 6700.0, 6200.0], "log10_chance_per_collision": {"rev-vdW-DF2": [0.0, 0.0, 0.0], "r²SCAN+rVV10": [0.0, 0.0, 0.0], "optB88-vdW": [0.0, 0.0, 0.0], "RPBE": [-6.6, -6.3, -6.1], "range": [6.6, 6.3, 6.1], "range_without_RPBE": [0.0, 0.0, 0.0]}}}, "in_rev-vdW-DF2": {"apart": {"Al(C2H5)2Cl*": "Al to 2 Al and 1 Sc; Cl to 1 Sc", "Al(C2H5)Cl*": "Al to 2 Al and 1 Sc; Cl to 1 Sc", "C2H5*": "C to 1 Al and 1 Sc; C to 1 Sc"}, "along_the_path": {"before": {"eV_against_the_top_on_the_structures_mesh": -0.46, "parting_Al1–C2_Å": 2.0, "bonded": "Al to 2 Al and 1 Sc; Cl to 1 Sc"}, "top": {"eV_against_the_top_on_the_structures_mesh": 0.0, "parting_Al1–C2_Å": 2.42, "bonded": "Al to 2 Al and 1 Sc; C to 1 Al; H to 1 Sc; Cl to 1 Sc"}, "after": {"eV_against_the_top_on_the_structures_mesh": -0.53, "parting_Al1–C2_Å": 4.48, "bonded": "Al to 2 Al and 1 Sc; C to 1 Al and 1 Sc; H to 1 Sc; Cl to 1 Sc"}}, "at_the_top": {"bonds_to_the_slab_Å": {"Al1–Al(s)": [2.6, 2.74], "Al1–Sc(s)": [3.04], "C2–Al(s)": [2.25], "H3–Sc(s)": [2.28], "Cl16–Sc(s)": [2.65]}, "own_bonds_Å": {"Al1–C2": 2.42, "C2–C5": 1.54, "Al1–C9": 1.98, "C9–C12": 1.53, "Al1–Cl16": 2.26}, "bader_charge_e": -1.05, "bader_charges_e": {"Al1": 1.26, "C2": -0.71, "C5": 0.02, "C9": -0.65, "C12": 0.03, "Cl16": -0.83}, "work_function_eV": {"clean": 4.43, "with_it": 4.14}, "d_band_centre_of_the_bonded_atoms_when_clean_eV": 1.95, "largest_move_of_a_slab_atom_Å": 0.18, "wavenumbers_cm-1": "143i 54 59 68 80 89 100 116 142 156 173 206 225 247 268 319 369 484 579 606 851 897 930 939 963 987 1153 1159 1174 1211 1348 1354 1365 1391 1425 1427 1439 1445 2740 2873 2879 2911 2924 2940 2955 2974 2980 3001", "structure_Å": "Al1 0.00 0.00 2.12; C2 -0.05 2.42 2.18; H3 -0.55 3.39 1.91; H4 -0.90 1.98 2.74; C5 1.09 2.77 3.15; H6 1.96 3.18 2.62; H7 0.77 3.52 3.89; H8 1.44 1.89 3.71; C9 -1.16 -0.40 3.68; H10 -0.83 0.22 4.53; H11 -0.92 -1.45 3.96; C12 -2.67 -0.26 3.45; H13 -3.01 -0.94 2.65; H14 -2.95 0.77 3.14; H15 -3.25 -0.50 4.35; Cl16 2.09 -0.67 2.62; Sc(s) 2.00 -0.78 -0.03; Al(s) -0.92 -0.84 -0.16; Al(s) 0.59 1.78 0.12; Sc(s) -0.89 4.21 -0.19"}}, "notes": ["No barrier was sought between the gas and its adsorbed state."], "run_times": ["a search for a fragment's poses with the learned potential PET-MAD (80 atoms): 1,025 s on 16 vCPUs (Intel Xeon).", "a search for a step's saddles with the learned potential PET-MAD (80 atoms): 1,181 s on 16 vCPUs (AMD EPYC).", "rev-vdW-DF2 search for a saddle and its ends in our DFT code, with the learned potential PET-MAD choosing the steps, 2 runs (80 atoms): 274 to 1,283 s each on 16 vCPUs (AMD EPYC).", "rev-vdW-DF2 relaxation of a slab in our DFT code (64 atoms): 17 s on 16 vCPUs (AMD EPYC).", "rev-vdW-DF2 single point on a slab in our DFT code, with a search for lower electronic states, 3 runs (64 to 80 atoms): 14 to 510 s each on 16 vCPUs (AMD EPYC, Intel Xeon).", "r²SCAN+rVV10 single point on a slab in our DFT code, with a search for lower electronic states, 2 runs (64 to 80 atoms): 59 to 114 s each on 16 vCPUs (AMD EPYC).", "optB88-vdW single point on a slab in our DFT code, with a search for lower electronic states, 2 runs (64 to 80 atoms): 23 to 31 s each on 16 vCPUs (AMD EPYC).", "RPBE single point on a slab in our DFT code, with a search for lower electronic states, 2 runs (64 to 80 atoms): 12 to 28 s each on 16 vCPUs (AMD EPYC).", "searches for saddles and their ends with a learned potential, and not DFT (80 atoms): 25 s on one shared H100.", "rev-vdW-DF2 force constants of an adsorbate by finite differences in our DFT code, 3 runs (80 atoms): 273 to 469 s each on 16 vCPUs (AMD EPYC, Intel Xeon)."]}